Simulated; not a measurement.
{"formula": "MgRh4Zn2Sn", "space_group": "P4/mmm", "property": "electric field gradients and quadrupole couplings", "method": {"name": "r²SCAN", "program": "dft", "known_error": "In our tests on 74 crystals, 83 quadrupole couplings of various elements lay typically 10% from the measured ones, and within 25% four times in five, though small ones can be far off."}, "notes": ["The gradients are for atoms at rest. Vzz is the tensor's principal value of largest size. A coupling is the size of eQVzz/h, for the isotope's tabulated quadrupole moment Q (Stone, IAEA, INDC(NDS)-0833, 2021). A site's number counts its element's sites in the structure's order.", "Spin–orbit coupling is left out, which can move the gradients at and beside Sn. In our tests it moved some heavy elements' by next to nothing, and Bi's in Bi₂Se₃ by over half."], "caution": "Some of these results are doubtful; see the notes after them.", "values": {"sites": {"Mg": {"Vzz_1e21_V_per_m2": -0.08, "asymmetry": 0.0, "isotope": "25Mg", "quadrupole_coupling_size_MHz": 0.393, "highest_NQR_line_MHz": 0.118}, "Rh": {"Vzz_1e21_V_per_m2": 1.63, "asymmetry": 0.68}, "Zn1": {"Vzz_1e21_V_per_m2": -1.85, "asymmetry": 0.0, "Vzz_axis": "along c", "isotope": "67Zn", "quadrupole_coupling_size_MHz": 5.45, "highest_NQR_line_MHz": 1.63}, "Zn2": {"Vzz_1e21_V_per_m2": 1.93, "asymmetry": 0.0, "Vzz_axis": "along c", "isotope": "67Zn", "quadrupole_coupling_size_MHz": 5.68, "highest_NQR_line_MHz": 1.7}, "Sn": {"Vzz_1e21_V_per_m2": 1.39, "asymmetry": 0.0}}}, "structure": {"cell": {"a": 4.339, "c": 6.118}, "sites": [["Mg", "1a", 0, 0, 0], ["Rh", "4i", 0, 0.5, 0.2499], ["Zn", "1b", 0, 0, 0.5], ["Zn", "1c", 0.5, 0.5, 0], ["Sn", "1d", 0.5, 0.5, 0.5]], "relaxed_in": "r²SCAN", "starting_structure": "a calculated one from the Open Quantum Materials Database"}, "ground_state": {"method": "r²SCAN", "program": "dft", "energy_above_hull_meV_per_atom": 13, "magnetic_order": "none"}, "notes_on_the_results": {"notes": ["At Mg, Rh and Sn, a coarser mesh of k-points may change the gradient by up to a quarter, or by 0.04 × 10²¹ V/m² where it is small."]}, "run_times": {"this_property": ["r²SCAN single point with electric field gradients (8 atoms, 3,528 k-points): 19 s on 16 vCPUs (AMD EPYC).", "r²SCAN single point with electric field gradients (8 atoms, 1,694 k-points): 24 s on 4 vCPUs (AMD EPYC).", "Together these used 6.7 vCPU-minutes."]}}